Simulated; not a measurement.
{"formula": "Ag4I2BrCl", "space_group": "I-42m", "property": "refractive index and optical absorption", "method": {"name": "r²SCAN+rVV10 by independent particles, moved to HSE06's gap, without excitons, local fields, phonons or spin–orbit coupling", "program": "dft", "known_error": "In our tests on 54 crystals with direct gaps over 1.2 eV, it missed the refractive index measured below the gap by 3% on average, while Abbe numbers were about a quarter too high, and absorption near the edge was often only half the measured."}, "notes": ["If p, d or f levels of I form a band edge, spin–orbit coupling mixes them, which can shrink the spread between polarisations.", "The onsets share the error of HSE06's gap. In our tests on 80 compounds of Cu or Ag, HSE06 missed the measured gap by 0.35 eV on average, and was usually too narrow.", "The remaining notes are on the crystal's structure and ground state.", "r²SCAN+rVV10 puts Cu's and Ag's filled d levels too high, so such a compound's gap is typically 1 to 2 eV too narrow, and can close.", "With spin–orbit coupling a gap in r²SCAN+rVV10 is usually too narrow, so it needn't be nearer the real one than the gap without."], "caution": "Some of these results are doubtful; see the notes after them.", "structure": {"cell": {"a": 7.102, "c": 8.903}, "sites": [["Ag", "8i", 0.2439, 0.2439, 0.3957], ["I", "4d", 0, 0.5, 0.25], ["Br", "2a", 0, 0, 0], ["Cl", "2b", 0, 0, 0.5]], "relaxed_in": "r²SCAN+rVV10", "starting_structure": "a calculated one from the Alexandria database"}, "values": {"refractive_index_at_long_wavelengths": 2.18, "electronic_permittivity": 4.77, "refractive_index_at_589_nm": 2.3, "refractive_index_at_589_nm_by_polarisation": {"across c": 2.36, "along c": 2.18}, "birefringence_at_long_wavelengths": 0.166, "birefringence_at_589_nm": 0.173, "abbe_number": null, "onset_of_direct_absorption_at_1_per_μm_eV": 2.55, "onset_above_band_gap_eV": 0.1, "onset_of_direct_absorption_at_10_per_μm_eV": 3.87, "direct_absorption_at_589_nm_per_μm": 0, "efficiency_of_an_ideal_solar_cell_0.5_μm_thick_by_direct_absorption_percent": 10.6}, "ground_state": {"method": "r²SCAN+rVV10", "program": "dft", "energy_above_hull_meV_per_atom": 51, "magnetic_order": "none"}, "notes_on_the_results": {"notes": ["Every transition is moved up by 0.72 eV, which makes the least direct gap 2.46 eV, as in HSE06. That is also its band gap.", "The transition across r²SCAN+rVV10's least direct gap, at Γ, is allowed: its Kane energy 2|p|²/m is 1.83 eV, as a mean over polarisations (0.00 across c and 5.5 along c).", "Some polarisation reaches 1 per μm at 2.47 eV, and at 2.92 eV all of them do, a spread of 0.45 eV. By axis, it is first reached at 2.92 eV across c and 2.47 eV along c.", "Up to 9 eV, the mean ε₂, smoothed by 0.1 eV, has peaks of 5.1 at 5.2 eV and 7.1 at 8.2 eV.", "The mean index rises by 0.1284 from 656 to 486 nm, for an Abbe number of 10.1, which doesn't count, since the crystal absorbs at or near those wavelengths.", "Sunlight (AM1.5G) offers 6.7 mA/cm² above the band gap of 2.46 eV, of which a film 500 nm thick on a mirror, with no reflection at its front, absorbs 5.3. With only the radiative loss of a perfect absorber with that gap, a film's efficiency would be 10.6%.", "Spin–orbit coupling, which is left out, narrows the least direct gap by 0.11 eV, and may move the onsets by as much.", "The remaining notes are on the crystal's structure and ground state.", "The crystal's relaxation moved far from the starting structure."]}, "run_times": {"this_property": ["HSE06 single point with band energies (8 atoms, 75 k-points, bands at 5 k-points): 32 s on 16 vCPUs (Intel Xeon).", "r²SCAN+rVV10 single point with independent-particle optics (8 atoms, 72 k-points, 36-point k-mesh for the optics, 103 bands, k·p interpolation between the k-points): 55 s on 4 vCPUs (Intel Xeon).", "r²SCAN+rVV10 single point with independent-particle optics (8 atoms, 72 k-points, 1 k-point for the optics, 16 empty bands): 31 s on 4 vCPUs (Intel Xeon).", "Together these used 14 vCPU-minutes."]}}